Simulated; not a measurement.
{"formula": "MnRhVO6", "space_group": "P-31c", "property": "a calculation that gave no result", "of": {"calculation": "magnetocrystalline anisotropy", "settings": {"functional": "r2SCAN", "self-consistent": false}}, "method": {"name": "magnetocrystalline anisotropy, for the crystal as relaxed in r²SCAN+U (U = 1.7 eV on Mn and 1 eV on V)", "program": "dft"}, "notes": ["The remaining notes are on the crystal's structure and ground state.", "In our tests on oxides, the gap in r²SCAN with a U missed measured ones by 0.5 eV on average, and was about as often too wide as too narrow.", "r²SCAN+U can choose the wrong magnetic order, or give one to a crystal that really has none."], "structure": {"cell": {"a": 4.768, "c": 8.678}, "sites": [["Mn", "2b", 0, 0, 0], ["Rh", "2c", "1/3", "2/3", 0.25], ["V", "2d", "2/3", "1/3", 0.25], ["O", "12i", 0.0207, 0.3384, 0.6242]], "relaxed_in": "r²SCAN+U (U = 1.7 eV on Mn and 1 eV on V)", "starting_structure": "a calculated one from the Alexandria database"}, "ground_state": {"method": "r²SCAN+U", "program": "dft", "energy_above_hull_meV_per_atom": 86, "magnetic_order": "antiferromagnetic"}, "notes_on_the_results": {"notes": ["The anisotropy is not settled, since spin–orbit coupling cants the spins or mixes the levels too strongly for second variation to hold. Second variation gives K = 50.14 MJ/m³, which isn't given as a value. Spin–orbit coupling is added to the collinear state by second variation. In r²SCAN the spin moments within atomic spheres are Mn ±2.43 μB. This calculation leaves out the U, so its moments and gap differ from the ground state's. Without spin–orbit coupling, and on a rough k-mesh, the gap is about 0.8 eV. The finest k-mesh has 432 points, with 187 empty bands and a smearing of 0.05 eV."]}, "run_times": {"this_calculation": ["r²SCAN single point with force-theorem magnetic anisotropy, stopped by an error, 2 runs (36 atoms, 54 k-points, spin-polarised): 1.8 min and 8.0 min (432-point k-mesh for the non-self-consistent bands) on 16 vCPUs (Intel Xeon).", "r²SCAN single point with force-theorem magnetic anisotropy (36 atoms, 54 k-points, spin-polarised): 5.3 min on 16 vCPUs (Intel Xeon).", "r²SCAN single point with force-theorem magnetic anisotropy (36 atoms, 54 k-points, 432-point k-mesh for the non-self-consistent bands, spin-polarised): 6.2 min on 32 vCPUs (Intel Xeon).", "pymatgen, Ewald sums of magnetic dipoles: 1 s on 4 vCPUs (AMD EPYC).", "Together these used 7.4 vCPU-hours."]}}